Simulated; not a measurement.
{"formula": "Ru2NbIn", "space_group": "Fm-3m", "property": "surface energy and work function", "of": {"face": "(1 0 0)", "termination": "half a plane of Ru, with NbIn at 1.59 Å beneath it as cut"}, "method": {"name": "r²SCAN on a slab", "program": "dft", "known_error": "In our r²SCAN tests, work functions were 0.2 eV too low on average and up to 0.7 (37 faces of 16 crystals), and five elements' mean surface energies within 21% of measurement; compounds' are untested."}, "notes": ["The surface stress is rough: in our test on one face of a metal, it went from 0.8 to 1.9 N/m with the mesh and the thickness.", "The cut leaves half of one plane on each side, and a face that ends in a whole plane can have very different values.", "The cut breaks 19.9 Ru–In (2.75 Å), 19.9 Ru–Nb (2.75 Å), 19.9 Ru–Ru (3.17 Å) and 10.0 Nb–In (3.17 Å) bonds per nm², for the two new faces together.", "The slab is bare and stoichiometric. A learned potential (PET-OMat) chose its cut and starting positions, from which r²SCAN relaxed it. A reconstruction may have been missed, and no other thickness was tried."], "structure": {"cell": {"a": 6.34}, "sites": [["Ru", "8c", 0.25, 0.25, 0.25], ["Nb", "4a", 0, 0, 0], ["In", "4b", 0.5, 0.5, 0.5]], "relaxed_in": "r²SCAN", "starting_structure": "a calculated one from the Open Quantum Materials Database", "slab": {"atoms": 40, "thickness_A": 15.9, "surface_cell": {"a": 6.34, "b": 6.34, "gamma": 90.0}}}, "values": {"surface_energy_J_per_m2": 2.55, "work_function_eV": 3.63, "tensile_surface_stress_averaged_over_directions_N_per_m": 1.9, "outer_atoms_move_out_from_slab_middle_A": {"Ru": -0.33}}, "ground_state": {"method": "r²SCAN", "program": "dft", "energy_above_hull_meV_per_atom": 0, "magnetic_order": "none"}, "notes_on_the_results": {"notes": ["Another cut of this face gives 2.8 J/m², as the mean of its two sides."]}, "run_times": {"this_property": ["The learned potential PET-OMat, first guess at the structure, which DFT may not use (4 atoms): 10 s on 4 vCPUs (AMD EPYC).", "The learned potential PET-OMat, screening and relaxations of candidate slabs, 3 runs (at most 112 atoms): from 22 s (1 face) to 51 s (8 faces) on 16 vCPUs, summing to 95 s.", "r²SCAN relaxation in a fixed cell, 6 runs (cell with vacuum): from 21 s (16 atoms, 81 k-points, 6 steps) to 2.4 min (32 atoms, 45 k-points, 8 steps) on 16 vCPUs (Intel Xeon), summing to 6.3 min.", "r²SCAN single point, 7 runs: from 23 s (16 atoms, 169 k-points, cell with vacuum) to 74 s (40 atoms, 81 k-points, cell with vacuum) on 16 vCPUs, summing to 5.2 min.", "r²SCAN single point, 4 runs: from 43 s (4 atoms, 3,042 k-points) to 69 s (4 atoms, 3,393 k-points) on 4 vCPUs (Intel Xeon), summing to 3.6 min.", "Together these used 3.7 vCPU-hours.", "These runs were for 6 cuts of its faces together."]}}